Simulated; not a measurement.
{"material": "amorphous C₄₈Si₂₄H₁₇N₁₁ at 2.018 g/cm³", "nominal_atomic_percent": {"C": 48.0, "H": 17.0, "N": 11.0, "Si": 24.0}, "how_its_cells_were_made": "Learned potentials (NEPs) cooled 6 melts of about 114 atoms (starting temperature 3800 to 4000 K) at 8.4 to 35 K/ps, at the stated density. Of several coolings of each, the amorphous one of lowest energy was annealed by the learned potential PET-MAD. The amorphous ones were 5 from NEP89. VASP, in r²SCAN+rVV10 without spin, then relaxed each glass's atoms at 0 K. Springs hindered gas molecules from forming while it was hot. The density is an input. So fast a quench leaves far more dangling bonds than a real film has, and the composition may really crystallise or unmix.", "remarks": ["Some of these results are doubtful; see the notes after them."], "cell": "Number 1 of 5. One cell's values scatter about the glass's.", "atoms_in_the_cell": {"C": 54, "H": 19, "N": 13, "Si": 27}, "structure": {"method": "A learned potential's quench, last relaxed in r²SCAN+rVV10 by our DFT code.", "cubic_cell_side_angstrom": 10.979, "positions_angstrom": {"C": [[8.18, 1.68, 4.06], [10.23, 10.2, 4.88], [6.47, 6.79, 6.45], [5.82, 6.18, 0.24], [3.02, 0.7, 2.51], [1.99, 6.84, 10.81], [4.12, 6.44, 6.6], [6.62, 0.72, 7.92], [10.61, 5.39, 6.3], [5.29, 9.96, 1.96], [6.28, 0.56, 6.59], [10.75, 1.06, 6.38], [8.33, 6.92, 9.32], [9.05, 6.03, 8.53], [0.64, 0.1, 1.75], [3.61, 9.57, 4.56], [1.88, 2.33, 10.38], [10.05, 5.01, 8.83], [3.83, 6.04, 5.28], [2.47, 6.8, 9.34], [1.78, 0.57, 2.16], [0.86, 9.52, 9.85], [5.7, 0.25, 1.71], [5.25, 4.89, 0.13], [0.14, 0.02, 7.28], [5.31, 6.95, 7.1], [9.68, 1.6, 4.02], [6.73, 2.53, 0.05], [4.27, 2.71, 0.34], [7.35, 1.86, 9.99], [3.14, 3.06, 10.63], [7.09, 1.92, 8.55], [9.23, 8.5, 7.0], [7.56, 6.63, 5.8], [5.54, 3.48, 0.1], [9.03, 8.22, 3.72], [7.09, 4.98, 3.06], [2.0, 1.23, 9.59], [0.18, 5.27, 7.8], [0.0, 8.24, 9.36], [5.83, 4.68, 3.34], [10.28, 0.64, 5.03], [7.53, 2.32, 2.91], [5.45, 10.43, 6.15], [7.25, 3.28, 6.49], [2.51, 5.73, 5.02], [7.29, 3.14, 7.86], [10.17, 4.37, 10.06], [4.57, 10.56, 5.12], [9.58, 5.5, 2.36], [9.55, 9.32, 4.16], [8.67, 9.88, 9.93], [8.27, 5.53, 3.11], [10.55, 8.4, 1.25]], "H": [[8.09, 3.13, 2.43], [3.22, 7.59, 9.14], [3.82, 8.55, 4.87], [5.47, 9.51, 6.73], [3.0, 0.94, 9.28], [7.42, 4.26, 6.07], [3.28, 6.45, 7.26], [2.97, 5.85, 9.08], [5.31, 7.55, 8.01], [1.91, 3.92, 1.93], [1.9, 9.4, 9.48], [4.51, 0.57, 4.68], [4.18, 4.99, 0.31], [6.4, 10.88, 8.6], [8.36, 8.98, 6.54], [2.59, 9.8, 4.9], [0.99, 4.53, 7.88], [3.23, 3.93, 9.98], [7.54, 4.0, 8.48]], "N": [[5.04, 7.28, 0.67], [2.62, 8.93, 1.55], [3.4, 6.41, 2.54], [10.73, 2.37, 6.76], [10.31, 1.35, 9.93], [10.45, 2.68, 1.41], [1.26, 4.52, 2.43], [6.01, 7.48, 3.34], [10.27, 3.07, 4.1], [0.69, 6.92, 3.76], [7.62, 8.17, 1.03], [0.96, 7.91, 6.6], [8.75, 0.3, 1.2]], "Si": [[8.9, 9.32, 0.65], [6.07, 8.29, 1.76], [10.32, 7.28, 2.73], [10.81, 9.33, 6.51], [10.41, 3.61, 5.72], [9.48, 5.47, 0.44], [8.81, 0.61, 10.28], [0.92, 6.57, 5.47], [3.55, 9.88, 2.68], [6.84, 1.87, 5.41], [3.21, 7.31, 1.06], [10.12, 1.1, 2.09], [0.96, 7.12, 8.22], [9.18, 8.56, 8.86], [10.63, 3.94, 2.62], [1.97, 5.83, 3.28], [7.21, 1.23, 1.43], [7.62, 6.68, 0.05], [0.17, 7.16, 10.91], [4.78, 6.2, 3.59], [1.06, 9.45, 0.83], [4.43, 1.66, 1.89], [9.16, 6.61, 6.76], [7.6, 7.09, 3.99], [0.01, 2.77, 10.67], [5.75, 2.83, 3.51], [0.48, 0.27, 9.1]]}}, "density": {"method": "It's an input.", "g_per_cm3": 2.02}, "pressure": {"method": "The static pressure at that density, in r²SCAN+rVV10 by our DFT code.", "known_error": "It was within 1.5 GPa of VASP's in 19 films. It depends on the quench, and isn't a prediction of a deposited film's stress.", "gpa": -2.7}, "thermal_conductivity": {"method": "Calculated by the harmonic theory of Allen and Feldman, in r²SCAN+rVV10 without spin, by our plane-wave PAW DFT code. That relaxed the cell's atoms again at its volume, to 0.003 eV/Å, and found its force constants by perturbation theory, at 500 eV and the k-point (¼, ¼, ¼). They were interpolated to 4×4×4 wavevectors. The long-ranged forces of the Born charges are left out in this cell, where the filled and empty levels at that k-point, which may be a defect's, lie within 0.5 eV, and the levels there are smeared by 0.05 eV. A mode's diffusivity sums its couplings to the others by the heat flux, and we gave that sum's delta function a Gaussian's standard deviation of 1.9 meV, which is four spacings of the lower half of the modes. The modes have Bose–Einstein statistics, and the structure is frozen at every temperature. Anharmonicity, the long free paths of sound waves, any electrons' heat and a film's interfaces are left out.", "known_error": "It failed its check, and can read far too low. For 17 films of silicon nitride, silicon and carbon at room temperature, it gave a median 0.7 of the measured value, and 0.4 to 1.0 for eight in ten. It told them apart no better than one constant does. Hydrogenated silicon came out at a third of the measured value, and a bulk diamond-like carbon at under a tenth. Three carbon films read 0.8 to 1.5 at room temperature, and 0.4 to 0.9 at 100 K.", "cautions": ["Some of these results are doubtful; see the notes after them."], "at_300_k_w_per_m_k": 0.862, "along_x_y_and_z_at_300_k_w_per_m_k": [0.886, 0.868, 0.832], "by_temperature_w_per_m_k": {"100 K": 0.362, "150 K": 0.556, "200 K": 0.696, "250 K": 0.793, "300 K": 0.862, "400 K": 0.947, "500 K": 0.995, "600 K": 1.02}, "notes_on_the_results": {"cautions": ["In this cell, halving or doubling the Gaussian changes the value at 100 K by 11%."]}}, "notes_on_the_results": {"remarks": ["1 of the 6 melts ended with crystallites or stacked layers, and is left out."]}, "run_times": ["r²SCAN+rVV10 relaxation, perturbation theory and Allen–Feldman sums in our DFT code (113 atoms): 587 s on 16 vCPUs (AMD EPYC)."]}